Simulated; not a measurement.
{"formula": "Sb2Te2S", "space_group": "R-3m", "property": "point defect", "of": {"defect": "Te on Sb's site"}, "method": {"name": "r²SCAN+rVV10 supercell at one k-point, searched from several starting structures in PBEsol, corrected for its size, and set against HSE06's band edges", "program": "VASP 6.6.1, with our DFT code for the band edges and the permittivity, and pydefect 0.10.1 for the correction", "known_error": "This sort of defect wasn't checked systematically, but donors' levels deeper than 0.1 eV were 0.4 eV from measured ones on average, and anion vacancies' 0.6 eV; formation energies were 0.5 eV off for Schottky and Frenkel pairs, nearly all in halides, and a like calculation of neutral oxygen vacancies was 0.8 eV off."}, "notes": ["The remaining notes are on the crystal's structure and ground state.", "Without spin–orbit coupling, a narrow gap in r²SCAN+rVV10 of a compound of Sb, Te, Hg or Tl can be too wide as well as too narrow.", "With spin–orbit coupling a gap in r²SCAN+rVV10 is usually too narrow, so it needn't be nearer the real one than the gap without."], "caution": "Some of these results are doubtful; see the notes after them.", "values": {"host_band_gap_eV": 0.46, "stable_charges": [1, -1], "further_charges_may_be_stable": true, "transition_levels": [{"charges": "+1/-1", "above_valence_band_eV": 0.4, "below_conduction_band_eV": 0.06}], "formation_energy_with_fermi_level_at_valence_band_top_eV": {"+1": 0.47, "0": 0.89, "-1": 1.26}, "formation_energy_with_fermi_level_in_mid_gap_eV": 0.7, "growth_for_these_energies": {"favours_the_defect": "most", "chemical_potentials_from_elements_at_0_K_eV": {"Te": 0.0, "Sb": -0.32}, "in_equilibrium_with": ["elemental Te", "solid Sb₂S₃ from the Materials Project"]}, "opposite_growth": {"chemical_potentials_from_elements_at_0_K_eV": {"Te": -0.2, "Sb": -0.02}, "in_equilibrium_with": ["solid Sb₂S₃ from the Materials Project", "solid Sb₈Te₉"], "adds_to_formation_energy_eV": 0.51}}, "structure": {"cell": {"a": 4.156, "c": 30.055}, "sites": [["Sb", "6c", 0, 0, 0.3887], ["Te", "6c", 0, 0, 0.2199], ["S", "3a", 0, 0, 0]], "relaxed_in": "r²SCAN+rVV10", "starting_structure": "a calculated one from the Alexandria database"}, "ground_state": {"method": "r²SCAN+rVV10", "program": "our DFT code", "energy_above_hull_meV_per_atom": 2, "magnetic_order": "none"}, "notes_on_the_results": {"notes": ["Charges from +1 to −1 were calculated, in a supercell of 50 atoms whose images lie 11.0 Å apart. There, at one mean-value k-point, away from Γ, VASP relaxed ten defect structures with PBEsol, and then, with r²SCAN+rVV10, the best at each charge that the defect held. A relaxation stops, often at its first step in the second functional, once it is predicted to gain under 4 meV more in the first or 8 meV in the second, and that gain is counted. One that runs out of steps may have up to 50 meV left. The size correction (after Kumagai and Oba) uses a static permittivity of 17 to 156 by axis, from our DFT code's perturbation theory with r²SCAN. That functional gives this crystal a direct gap of only 0.30 eV, so the permittivity is a rough one, from a coarse k-mesh that avoids the points of high symmetry.", "Aligned by the mean electrostatic potential, HSE06's valence-band top lies 0.14 eV below r²SCAN+rVV10's, and its conduction-band bottom 0.07 eV above r²SCAN+rVV10's, whose gap is 0.25 eV with the supercell's settings. Spin–orbit coupling is left out, and may narrow that gap by up to a few tenths of an eV. Unless it is said below, a deep level stays put while those edges move, so its depth changes by that edge's shift.", "The level (+1/−1) takes more than one electron at once, but there the charge 0 lies 0.02 eV higher, so near that a negative U isn't shown.", "At a charge of +1, it has 3 S at 2.90 Å and 3 Te at 2.92 to 2.97 Å, where Sb had 3 S at 2.92 Å and 3 Te at 2.97 Å. At a charge of −1, it has 3 S at 2.86 to 3.18 Å and 3 Te at 2.88 to 3.52 Å, where Sb had 3 S at 2.92 Å and 3 Te at 2.97 Å.", "These energies put the crystal 2 meV per atom above its competing phases of other formulas, which is within the functional's error, so it is taken as level with them, which narrows the chemical potentials' range or fixes them.", "The level (+1/−1) lies so near the conduction-band bottom that the charge −1 may not be stable. Only the nearest neighbours are listed, so longer bonds may be left out."]}, "run_times": {"this_property": ["Our DFT code, r²SCAN single point, 2 runs (5 atoms): 6 s (100 k-points) and 8 s (338 k-points) on 4 vCPUs (AMD EPYC).", "Our DFT code, r²SCAN single point with band energies, 4 runs (5 atoms): from 4 s (121 k-points, bands at 4 k-points) to 7 s (169 k-points, bands at 88 k-points) on 4 vCPUs (AMD EPYC), summing to 23 s.", "Our DFT code, HSE06 single point with band energies (5 atoms, 100 k-points, bands at 4 k-points): 38 s on 16 vCPUs (AMD EPYC).", "Our DFT code, r²SCAN DFPT permittivity and Born charges with their ground state (5 atoms, 64 k-points): 3.6 min on 4 vCPUs (AMD EPYC).", "Our DFT code, r²SCAN DFPT Γ-point phonons with their ground state (5 atoms, 64 k-points): 7.0 min on 4 vCPUs (AMD EPYC).", "pydefect, finite-size charge corrections, 10 runs: 3 s each on 4 vCPUs (AMD EPYC), summing to 30 s.", "Its runs, timed or not, include those on the perfect crystal, and any on an element, but not those behind its hull of competing phases."]}}